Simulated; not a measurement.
{"formula": "RbTcHCl6", "space_group": "P1", "property": "electric field gradients and quadrupole couplings", "method": {"name": "r²SCAN+rVV10", "program": "dft", "known_error": "In our tests on 74 crystals, none a known magnet or with a U, 83 quadrupole couplings lay typically 10% from the measured ones, but small ones can be far off, and in four salts with nearly degenerate d orbitals Fe's Mössbauer splittings were mostly 1.6 to 3 times too large."}, "notes": ["The gradients are for atoms at rest. Vzz is the tensor's principal value of largest size. A coupling is the size of eQVzz/h, for the isotope's tabulated quadrupole moment Q (Stone, IAEA, INDC(NDS)-0833, 2021). A site's number counts its element's sites in the structure's order.", "The gradients are those of the magnetic state, whose order, uneven filling of the orbitals or slight distortion can give a site a gradient or an asymmetry that the structure's symmetry forbids. Where it makes a site's atoms differ, the largest is given. An NQR line leaves out the hyperfine field of that order, which would split it.", "Our tests had no ²H.", "The remaining notes are on the crystal's structure and ground state.", "Without a U, the gap in r²SCAN+rVV10 of a compound with moments on an open d shell can be several times too narrow.", "r²SCAN+rVV10 can choose the wrong magnetic order, or give one to a crystal that really has none."], "caution": "Some of these results are doubtful; see the notes after them.", "structure": {"cell": {"a": 6.049, "b": 5.974, "c": 6.274, "alpha": 77.72, "beta": 77.02, "gamma": 93.93}, "sites": [["Rb", "1a", 0, 0, 0], ["Tc", "1a", 0.4894, 0.4922, 0.4995], ["H", "1a", 0.9818, 0.5163, 0.5091], ["Cl", "1a", 0.1544, 0.308, 0.4462], ["Cl", "1a", 0.2772, 0.5628, 0.8337], ["Cl", "1a", 0.4267, 0.8457, 0.2938], ["Cl", "1a", 0.5669, 0.146, 0.7077], ["Cl", "1a", 0.7157, 0.4301, 0.1684], ["Cl", "1a", 0.8368, 0.6878, 0.5585]], "relaxed_in": "r²SCAN+rVV10", "starting_structure": "a calculated one from the Alexandria database"}, "values": {"sites": {"Rb": {"Vzz_1e21_V_per_m2": 2.1, "asymmetry": 0.61, "isotope": "87Rb", "quadrupole_coupling_size_MHz": 6.77, "highest_NQR_line_MHz": 3.59}, "Tc": {"Vzz_1e21_V_per_m2": 10.9, "asymmetry": 0.05, "isotope": "99Tc", "quadrupole_coupling_size_MHz": 33.9, "highest_NQR_line_MHz": 5.64}, "H": {"Vzz_1e21_V_per_m2": 0.83, "asymmetry": 0.16, "isotope": "2H", "quadrupole_coupling_size_MHz": 0.057, "highest_NQR_line_MHz": 0.045}, "Cl1": {"Vzz_1e21_V_per_m2": -13.5, "asymmetry": 0.91, "Vzz_axis": "at 90° to the line to its nearest atom, an H", "isotope": "35Cl", "quadrupole_coupling_size_MHz": 26.6, "highest_NQR_line_MHz": 15.0}, "Cl2": {"Vzz_1e21_V_per_m2": 14.7, "asymmetry": 0.21, "Vzz_axis": "towards a neighbouring Tc", "isotope": "35Cl", "quadrupole_coupling_size_MHz": 29.1, "highest_NQR_line_MHz": 14.7}, "Cl3": {"Vzz_1e21_V_per_m2": 14.7, "asymmetry": 0.33, "Vzz_axis": "towards a neighbouring Tc", "isotope": "35Cl", "quadrupole_coupling_size_MHz": 29.0, "highest_NQR_line_MHz": 14.8}, "Cl4": {"Vzz_1e21_V_per_m2": 14.6, "asymmetry": 0.31, "Vzz_axis": "towards a neighbouring Tc", "isotope": "35Cl", "quadrupole_coupling_size_MHz": 28.8, "highest_NQR_line_MHz": 14.6}, "Cl5": {"Vzz_1e21_V_per_m2": 14.7, "asymmetry": 0.24, "Vzz_axis": "towards a neighbouring Tc", "isotope": "35Cl", "quadrupole_coupling_size_MHz": 29.0, "highest_NQR_line_MHz": 14.6}, "Cl6": {"Vzz_1e21_V_per_m2": -17.6, "asymmetry": 0.74, "Vzz_axis": "at 90° to the line to its nearest atom, an H", "isotope": "35Cl", "quadrupole_coupling_size_MHz": 34.7, "highest_NQR_line_MHz": 18.9}}}, "ground_state": {"method": "r²SCAN+rVV10", "program": "dft", "energy_above_hull_meV_per_atom": 40, "magnetic_order": "antiferromagnetic"}, "notes_on_the_results": {"notes": ["By Löwdin's projections, Cl2's p orbital along the axis of Vzz holds 1.65 electrons, and the two across it 1.91 each on average; Cl3's p orbital along the axis of Vzz holds 1.64 electrons, and the two across it 1.90 each on average; Cl6's p orbital along the axis of Vzz holds 1.96 electrons, and the two across it 1.64 each on average. These counts move charge from anions to cations, so they compare only between sites with like neighbours, and to about 0.03 electron. In our tests such counts followed large changes of a gradient, but not always those of about 10%.", "Where the asymmetry is near 1, Vzz's sign and axis say little."]}, "run_times": {"this_property": ["r²SCAN+rVV10 single point with electric field gradients (18 atoms, 105 k-points, spin-polarised): 45 s on 16 vCPUs (Intel Xeon).", "r²SCAN+rVV10 single point (18 atoms, 105 k-points, spin-polarised): 60 s on 16 vCPUs (Intel Xeon).", "Together these used 28 vCPU-minutes."]}}